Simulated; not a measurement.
{"formula": "Nb4AuSnB2", "space_group": "P-6m2", "property": "electric field gradients and quadrupole couplings", "method": {"name": "r²SCAN", "program": "dft", "known_error": "These runs use's own PAW data, which differ from the ground state's."}, "notes": ["The gradients are for atoms at rest. Vzz is the tensor's principal value of largest size. A coupling is the size of eQVzz/h, for the isotope's tabulated quadrupole moment Q (Stone, IAEA, INDC(NDS)-0833, 2021). A site's number counts its element's sites in the structure's order.", "Spin–orbit coupling is left out, which can move the gradients at and beside Au and Sn. In our tests it moved some heavy elements' by next to nothing, and Bi's in Bi₂Se₃ by over half.", "At Nb1, Nb2, Sn and B, a coarser mesh of k-points may change the gradient by up to a quarter, or by 0.04 × 10²¹ V/m² where it is small."], "values": {"sites": {"Nb1": {"Vzz_1e21_V_per_m2": 3.11, "asymmetry": 0.0, "isotope": "93Nb", "quadrupole_coupling_size_MHz": 24.1, "highest_NQR_line_MHz": 4.01}, "Nb2": {"Vzz_1e21_V_per_m2": 5.27, "asymmetry": 0.0, "isotope": "93Nb", "quadrupole_coupling_size_MHz": 40.8, "highest_NQR_line_MHz": 6.8}, "Au": {"Vzz_1e21_V_per_m2": -35.1, "asymmetry": 0.0, "Vzz_axis": "along c", "isotope": "197Au", "quadrupole_coupling_size_MHz": 464, "highest_NQR_line_MHz": 232}, "Sn": {"Vzz_1e21_V_per_m2": -29.8, "asymmetry": 0.0}, "B": {"Vzz_1e21_V_per_m2": -0.08, "asymmetry": 0.0, "isotope": "11B", "quadrupole_coupling_size_MHz": 0.077, "highest_NQR_line_MHz": 0.039}}}, "structure": {"cell": {"a": 3.248, "c": 13.959}, "sites": [["Nb", "2g", 0, 0, 0.3346], ["Nb", "2h", "1/3", "2/3", 0.1561], ["Au", "1a", 0, 0, 0], ["Sn", "1d", "1/3", "2/3", 0.5], ["B", "2i", "2/3", "1/3", 0.2443]], "relaxed_in": "r²SCAN", "starting_structure": "a calculated one from the Open Quantum Materials Database"}, "ground_state": {"method": "r²SCAN", "program": "dft", "energy_above_hull_meV_per_atom": 99, "magnetic_order": "none"}, "notes_on_the_results": {"notes": ["By Löwdin's projections in the DFT code, Au's d orbitals hold 9.55 electrons, and dxy + dx²−y² − (dxz + dyz)/2 − dz² is +0.07, with z along the axis of Vzz. These counts move charge from anions to cations, so they compare only between sites with like neighbours, and to about 0.03 electron. A positive imbalance makes Vzz more positive, but uneven p orbitals, which aren't counted, often outweigh it.", "The gradient at Au is less sure than the known error says. Those of linear gold(I) were 11 to 38% too small, and those of square-planar gold(III) up to 1.9 mm/s off, most of all where the measured one is near zero."]}, "run_times": {"this_property": ["r²SCAN single point with electric field gradients (8 atoms, 3,750 k-points): 1.9 min on 4 vCPUs (Intel Xeon).", "r²SCAN single point with electric field gradients on a coarser k-mesh as a check (8 atoms, 2,000 k-points): 67 s on 4 vCPUs (Intel Xeon).", "r²SCAN single point (8 atoms, 900 k-points): 34 s on 4 vCPUs (Intel Xeon).", "Together these used 14 vCPU-minutes."]}}